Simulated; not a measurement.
{"formula": "Hf3N4", "space_group": "Pnma", "property": "effective masses", "method": {"name": "r²SCAN without spin–orbit coupling or phonons, as the bare bands' conductivity masses, averaged over each edge's carriers at 300 K", "program": "The DFT code and BoltzTraP2 26.3.1", "known_error": "In our tests against HSE06 with spin–orbit coupling, r²SCAN's mean masses were 8% off for the electrons of 12 semiconductors and 13% off for the holes of nine, which were mostly too light."}, "notes": ["A carrier's mass is the harmonic mean over directions.", "The distance to the next band is the least at one k-point, among the states within 0.1 eV of the edge.", "The remaining notes are on the crystal's structure and ground state.", "The gap in r²SCAN is typically 20 to 30% too narrow, by our tests."], "values": {"electron_mass_mₑ": 0.66, "electron_masses_by_direction_mₑ": {"along b": 0.34, "along c": 0.98, "along a": 1.7}, "electron_density_of_states_mass_mₑ": 0.75, "effective_density_of_conduction_states_at_300_K_per_cm3": 1.6e+19, "conduction_bottom_at": "Γ", "distance_to_the_next_conduction_band_eV": 0.14, "hole_mass_mₑ": 0.73, "hole_masses_by_direction_mₑ": {"along a": 0.46, "along b": 0.77, "along c": 1.5}, "hole_density_of_states_mass_mₑ": 0.73, "effective_density_of_valence_states_at_300_K_per_cm3": 1.6e+19, "valence_top_at": "Γ", "distance_to_the_next_valence_band_eV": 0.24}, "structure": {"cell": {"a": 9.796, "b": 3.235, "c": 10.687}, "sites": [["Hf", "4c", 0.0696, 0.25, 0.125], ["Hf", "4c", 0.1061, 0.25, 0.5933], ["Hf", "4c", 0.2271, 0.25, 0.854], ["N", "4c", 0.0088, 0.25, 0.7754], ["N", "4c", 0.2611, 0.25, 0.2152], ["N", "4c", 0.3586, 0.25, 0.4824], ["N", "4c", 0.3966, 0.25, 0.9705]], "relaxed_in": "r²SCAN", "starting_structure": "a calculated one from the Open Quantum Materials Database"}, "ground_state": {"method": "r²SCAN", "program": "dft", "energy_above_hull_meV_per_atom": 0, "magnetic_order": "none"}, "run_times": {"this_property": ["r²SCAN single point with band energies, 6 runs (28 atoms, 32 k-points): from 20 s (bands at 40 k-points) to 2.3 min (bands at 320 k-points) on 16 vCPUs, summing to 6.4 min.", "BoltzTraP2, band interpolation and Boltzmann transport (28 atoms, 5 bands, 481 irreducible k-points): 12 s on 4 vCPUs (AMD EPYC).", "Together these used 1.7 vCPU-hours."]}}